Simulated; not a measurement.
{"material": "amorphous Ti₀.₉Y₀.₁O₁.₉₅ on GaN", "family": "amorphous insulators on GaN and silicon carbide", "design": {"channel": "GaN", "host": "Ti", "guest": "Y", "share": 0.1, "nitrogen": 0}, "what": "one periodic stack of amorphous Ti₀.₉Y₀.₁O₁.₉₅ and GaN(0001), with two interfaces", "formula": "Ga120Ti33Y4H18N120O81", "method": "Quenched from the melt with the learned potential PET-MAD, and partly relaxed in r²SCAN with the channel's inner planes held. The barriers use this stack's line-up, HSE06 edges for the channel, and dielectric-dependent PBE0 edges for the vibrating glass. The channel is two mirrored halves, whose backs are capped with hydrogen and face each other across a gap.", "check_against_measurements": {"summary": "Barriers for holes were compared with 18 photoemission values from three groups, mostly of simple oxides on GaN. A change of insulator within one group's values was 0.63 eV off, against 1.03 eV for predicting no change, but among the metal oxides alone it was hardly better than predicting no change. Barriers for electrons failed the same check (1.6 eV off, no better than no change), and oxynitrides, the interface's own dipole and the other properties are unchecked.", "properties": {"barrier for holes": {"bar": "missed, with an error in a change of 0.63 eV, where 0.5 was allowed and predicting no change gives 1.03", "least_change_taken_as_resolved": "0.65 eV"}}, "failed": {"barrier for electrons": "an error in a change of 1.63 eV, against a bar of 0.50 and 1.60 for predicting no change"}}, "known_limit": "Against 12 measured cases on GaN and SiC, ten of this method's conduction edges were within about 0.8 eV, as often high as low. MgO's was about 3 eV too low, and that of an oxide of Al and Ti 1.5 eV too high. So a change in the barrier for electrons between insulators was no better than predicting none.", "caveats": ["By our own rule, a cell is partly crystallised if its cations' strongest Bragg peak is over half a perfect crystal's. Glassy ones have 0.15 to 0.4 of it, and some lie between.", "The hybrid's gaps of these glasses can miss those of real films by about 2 eV either way. Silica's is 9.9 eV against a measured 8.9 (Afanas'ev and Stesmans, 2000), and MgO's barriers on GaN are 2.3 eV for holes and 0.1 for electrons, against a measured 1.2 and 2.8 (Supardan and colleagues, 2019)."], "against_photoemission": "This very pair wasn't compared. In the check's TiO₂ on GaN, the insulator's conduction edge over the channel's valence edge is 0.53 eV above one group's measured value, and the barrier for holes is 0.34 eV above one group's measured value. This design may miss by another amount.", "quench_ps": 14.1, "partly_crystallised": false, "strongest_bragg_peak_of_the_cations": 0.306, "barriers_ev": {"electrons": 0.603, "holes": 0.902}, "r2scan_gap_at_one_k_point_ev": 2.416, "largest_force_left_ev_angstrom": 0.105, "structure_from_learned_potential": {"lattice_angstrom": [[9.567, 5.524, 0.0], [-9.567, 5.524, 0.0], [0.0, 0.0, 46.661]], "sites_fractional": [["Ga", 0.0008, 0.502, 0.6008], ["Ga", 0.1676, 0.8347, 0.6024], ["Ga", 0.9932, 0.9992, 0.6038], ["Ga", 0.1692, 0.3385, 0.5986], ["Ga", 0.3323, 0.6663, 0.6012], ["Ga", 0.3361, 0.1682, 0.6018], ["Ga", 0.5027, 0.4981, 0.6001], ["Ga", 0.6636, 0.8279, 0.6029], ["Ga", 0.4992, 0.0015, 0.6032], ["Ga", 0.6688, 0.3323, 0.5988], ["Ga", 0.8338, 0.6658, 0.6017], ["Ga", 0.8375, 0.1732, 0.5997], ["N", 0.167, 0.669, 0.5875], ["N", 0.333, 0.0003, 0.588], ["N", 0.1646, 0.165, 0.5895], ["N", 0.34, 0.5043, 0.5868], ["N", 0.5014, 0.8354, 0.5889], ["N", 0.5004, 0.3317, 0.5864], ["N", 0.669, 0.6668, 0.5876], ["N", 0.8286, 0.9994, 0.5884], ["N", 0.6653, 0.1632, 0.5872], ["N", 0.8342, 0.501, 0.587], ["N", 0.0002, 0.8362, 0.589], ["N", 0.0016, 0.3375, 0.5854], ["Ga", 0.1668, 0.6672, 0.5458], ["Ga", 0.3335, 0.9998, 0.5462], ["Ga", 0.1661, 0.1655, 0.5464], ["Ga", 0.3348, 0.5013, 0.5452], ["Ga", 0.5008, 0.8342, 0.5465], ["Ga", 0.4997, 0.3329, 0.5452], ["Ga", 0.6673, 0.667, 0.5458], ["Ga", 0.8325, 0.9995, 0.5462], ["Ga", 0.6659, 0.1653, 0.5455], ["Ga", 0.8338, 0.5005, 0.5454], ["Ga", 0.0003, 0.834, 0.5465], ["Ga", 0.9998, 0.3342, 0.5446], ["N", 0.0, 0.5, 0.5319], ["N", 0.1667, 0.8333, 0.5319], ["N", 0.0, 0.0, 0.5319], ["N", 0.1667, 0.3333, 0.5319], ["N", 0.3333, 0.6667, 0.5319], ["N", 0.3333, 0.1667, 0.5319], ["N", 0.5, 0.5, 0.5319], ["N", 0.6667, 0.8333, 0.5319], ["N", 0.5, 0.0, 0.5319], ["N", 0.6667, 0.3333, 0.5319], ["N", 0.8333, 0.6667, 0.5319], ["N", 0.8333, 0.1667, 0.5319], ["Ga", 0.0, 0.5, 0.49], ["Ga", 0.1667, 0.8333, 0.49], ["Ga", 0.0, 0.0, 0.49], ["Ga", 0.1667, 0.3333, 0.49], ["Ga", 0.3333, 0.6667, 0.49], ["Ga", 0.3333, 0.1667, 0.49], ["Ga", 0.5, 0.5, 0.49], ["Ga", 0.6667, 0.8333, 0.49], ["Ga", 0.5, 0.0, 0.49], ["Ga", 0.6667, 0.3333, 0.49], ["Ga", 0.8333, 0.6667, 0.49], ["Ga", 0.8333, 0.1667, 0.49], ["N", 0.1667, 0.6667, 0.4763], ["N", 0.3333, 1.0, 0.4763], ["N", 0.1667, 0.1667, 0.4763], ["N", 0.3333, 0.5, 0.4763], ["N", 0.5, 0.8333, 0.4763], ["N", 0.5, 0.3333, 0.4763], ["N", 0.6667, 0.6667, 0.4763], ["N", 0.8333, 1.0, 0.4763], ["N", 0.6667, 0.1667, 0.4763], ["N", 0.8333, 0.5, 0.4763], ["N", 0.0, 0.8333, 0.4763], ["N", 1.0, 0.3333, 0.4763], ["Ga", 0.1667, 0.6667, 0.4343], ["Ga", 0.3333, 1.0, 0.4343], ["Ga", 0.1667, 0.1667, 0.4343], ["Ga", 0.3333, 0.5, 0.4343], ["Ga", 0.5, 0.8333, 0.4343], ["Ga", 0.5, 0.3333, 0.4343], ["Ga", 0.6667, 0.6667, 0.4343], ["Ga", 0.8333, 1.0, 0.4343], ["Ga", 0.6667, 0.1667, 0.4343], ["Ga", 0.8333, 0.5, 0.4343], ["Ga", 0.0, 0.8333, 0.4343], ["Ga", 1.0, 0.3333, 0.4343], ["N", 0.0, 0.5, 0.4206], ["N", 0.1667, 0.8333, 0.4206], ["N", 0.0, 0.0, 0.4206], ["N", 0.1667, 0.3333, 0.4206], ["N", 0.3333, 0.6667, 0.4206], ["N", 0.3333, 0.1667, 0.4206], ["N", 0.5, 0.5, 0.4206], ["N", 0.6667, 0.8333, 0.4206], ["N", 0.5, 0.0, 0.4206], ["N", 0.6667, 0.3333, 0.4206], ["N", 0.8333, 0.6667, 0.4206], ["N", 0.8333, 0.1667, 0.4206], ["Ga", 0.0, 0.5, 0.3787], ["Ga", 0.1667, 0.8333, 0.3787], ["Ga", 0.0, 0.0, 0.3787], ["Ga", 0.1667, 0.3333, 0.3787], ["Ga", 0.3333, 0.6667, 0.3787], ["Ga", 0.3333, 0.1667, 0.3787], ["Ga", 0.5, 0.5, 0.3787], ["Ga", 0.6667, 0.8333, 0.3787], ["Ga", 0.5, 0.0, 0.3787], ["Ga", 0.6667, 0.3333, 0.3787], ["Ga", 0.8333, 0.6667, 0.3787], ["Ga", 0.8333, 0.1667, 0.3787], ["N", 0.1667, 0.6667, 0.3649], ["N", 0.3333, 1.0, 0.3649], ["N", 0.1667, 0.1667, 0.3649], ["N", 0.3333, 0.5, 0.3649], ["N", 0.5, 0.8333, 0.3649], ["N", 0.5, 0.3333, 0.3649], ["N", 0.6667, 0.6667, 0.3649], ["N", 0.8333, 1.0, 0.3649], ["N", 0.6667, 0.1667, 0.3649], ["N", 0.8333, 0.5, 0.3649], ["N", 0.0, 0.8333, 0.3649], ["N", 1.0, 0.3333, 0.3649], ["H", 0.3333, 1.0, 0.3431], ["H", 0.1667, 0.1667, 0.3431], ["H", 0.3333, 0.5, 0.3431], ["H", 0.5, 0.8333, 0.3431], ["H", 0.6667, 0.6667, 0.3431], ["H", 0.6667, 0.1667, 0.3431], ["H", 0.8333, 0.5, 0.3431], ["H", 0.0, 0.8333, 0.3431], ["H", 1.0, 0.3333, 0.3431], ["Ga", 0.9999, 0.5023, 0.0005], ["Ga", 0.1681, 0.8371, 0.0013], ["Ga", 0.0001, 0.0069, 0.9994], ["Ga", 0.1674, 0.3353, 0.9995], ["Ga", 0.3308, 0.6663, 0.9991], ["Ga", 0.3305, 0.1671, 0.0008], ["Ga", 0.4925, 0.4987, 0.0], ["Ga", 0.6675, 0.8357, 0.999], ["Ga", 0.4995, 0.0025, 0.0013], ["Ga", 0.6648, 0.3351, 0.0014], ["Ga", 0.8341, 0.6682, 0.0012], ["Ga", 0.8274, 0.1687, 0.999], ["N", 0.167, 0.6696, 0.0141], ["N", 0.3324, 0.0017, 0.0147], ["N", 0.1658, 0.1695, 0.0144], ["N", 0.3295, 0.501, 0.0145], ["N", 0.4991, 0.8337, 0.0127], ["N", 0.4964, 0.3342, 0.0137], ["N", 0.6648, 0.6657, 0.0131], ["N", 0.8325, 0.0039, 0.0133], ["N", 0.6642, 0.168, 0.0149], ["N", 0.833, 0.5016, 0.0145], ["N", 0.0, 0.8389, 0.0133], ["N", 0.9985, 0.3338, 0.0123], ["Ga", 0.1673, 0.667, 0.0557], ["Ga", 0.3334, 0.0004, 0.0561], ["Ga", 0.1665, 0.1671, 0.0557], ["Ga", 0.3327, 0.5, 0.0557], ["Ga", 0.4999, 0.8329, 0.0551], ["Ga", 0.4994, 0.3336, 0.0556], ["Ga", 0.6662, 0.6665, 0.0552], ["Ga", 0.8333, 0.0007, 0.0551], ["Ga", 0.6668, 0.1667, 0.056], ["Ga", 0.8335, 0.5002, 0.056], ["Ga", 0.0002, 0.8347, 0.0555], ["Ga", 0.9999, 0.333, 0.055], ["N", 0.0, 0.5, 0.0694], ["N", 0.1667, 0.8333, 0.0694], ["N", 0.0, 0.0, 0.0694], ["N", 0.1667, 0.3333, 0.0694], ["N", 0.3333, 0.6667, 0.0694], ["N", 0.3333, 0.1667, 0.0694], ["N", 0.5, 0.5, 0.0694], ["N", 0.6667, 0.8333, 0.0694], ["N", 0.5, 0.0, 0.0694], ["N", 0.6667, 0.3333, 0.0694], ["N", 0.8333, 0.6667, 0.0694], ["N", 0.8333, 0.1667, 0.0694], ["Ga", 0.0, 0.5, 0.1113], ["Ga", 0.1667, 0.8333, 0.1113], ["Ga", 0.0, 0.0, 0.1113], ["Ga", 0.1667, 0.3333, 0.1113], ["Ga", 0.3333, 0.6667, 0.1113], ["Ga", 0.3333, 0.1667, 0.1113], ["Ga", 0.5, 0.5, 0.1113], ["Ga", 0.6667, 0.8333, 0.1113], ["Ga", 0.5, 0.0, 0.1113], ["Ga", 0.6667, 0.3333, 0.1113], ["Ga", 0.8333, 0.6667, 0.1113], ["Ga", 0.8333, 0.1667, 0.1113], ["N", 0.1667, 0.6667, 0.125], ["N", 0.3333, 1.0, 0.125], ["N", 0.1667, 0.1667, 0.125], ["N", 0.3333, 0.5, 0.125], ["N", 0.5, 0.8333, 0.125], ["N", 0.5, 0.3333, 0.125], ["N", 0.6667, 0.6667, 0.125], ["N", 0.8333, 1.0, 0.125], ["N", 0.6667, 0.1667, 0.125], ["N", 0.8333, 0.5, 0.125], ["N", 0.0, 0.8333, 0.125], ["N", 1.0, 0.3333, 0.125], ["Ga", 0.1667, 0.6667, 0.167], ["Ga", 0.3333, 1.0, 0.167], ["Ga", 0.1667, 0.1667, 0.167], ["Ga", 0.3333, 0.5, 0.167], ["Ga", 0.5, 0.8333, 0.167], ["Ga", 0.5, 0.3333, 0.167], ["Ga", 0.6667, 0.6667, 0.167], ["Ga", 0.8333, 1.0, 0.167], ["Ga", 0.6667, 0.1667, 0.167], ["Ga", 0.8333, 0.5, 0.167], ["Ga", 0.0, 0.8333, 0.167], ["Ga", 1.0, 0.3333, 0.167], ["N", 0.0, 0.5, 0.1807], ["N", 0.1667, 0.8333, 0.1807], ["N", 0.0, 0.0, 0.1807], ["N", 0.1667, 0.3333, 0.1807], ["N", 0.3333, 0.6667, 0.1807], ["N", 0.3333, 0.1667, 0.1807], ["N", 0.5, 0.5, 0.1807], ["N", 0.6667, 0.8333, 0.1807], ["N", 0.5, 0.0, 0.1807], ["N", 0.6667, 0.3333, 0.1807], ["N", 0.8333, 0.6667, 0.1807], ["N", 0.8333, 0.1667, 0.1807], ["Ga", 0.0, 0.5, 0.2226], ["Ga", 0.1667, 0.8333, 0.2226], ["Ga", 0.0, 0.0, 0.2226], ["Ga", 0.1667, 0.3333, 0.2226], ["Ga", 0.3333, 0.6667, 0.2226], ["Ga", 0.3333, 0.1667, 0.2226], ["Ga", 0.5, 0.5, 0.2226], ["Ga", 0.6667, 0.8333, 0.2226], ["Ga", 0.5, 0.0, 0.2226], ["Ga", 0.6667, 0.3333, 0.2226], ["Ga", 0.8333, 0.6667, 0.2226], ["Ga", 0.8333, 0.1667, 0.2226], ["N", 0.1667, 0.6667, 0.2364], ["N", 0.3333, 1.0, 0.2364], ["N", 0.1667, 0.1667, 0.2364], ["N", 0.3333, 0.5, 0.2364], ["N", 0.5, 0.8333, 0.2364], ["N", 0.5, 0.3333, 0.2364], ["N", 0.6667, 0.6667, 0.2364], ["N", 0.8333, 1.0, 0.2364], ["N", 0.6667, 0.1667, 0.2364], ["N", 0.8333, 0.5, 0.2364], ["N", 0.0, 0.8333, 0.2364], ["N", 1.0, 0.3333, 0.2364], ["H", 0.3333, 1.0, 0.2582], ["H", 0.1667, 0.1667, 0.2582], ["H", 0.3333, 0.5, 0.2582], ["H", 0.5, 0.8333, 0.2582], ["H", 0.6667, 0.6667, 0.2582], ["H", 0.6667, 0.1667, 0.2582], ["H", 0.8333, 0.5, 0.2582], ["H", 0.0, 0.8333, 0.2582], ["H", 1.0, 0.3333, 0.2582], ["Ti", 0.3414, 0.0068, 0.9399], ["Ti", 0.9719, 0.4522, 0.7206], ["O", 0.316, 0.6378, 0.9603], ["Ti", 0.9675, 0.6466, 0.6641], ["O", 0.1292, 0.5287, 0.6876], ["O", 0.197, 0.5483, 0.9039], ["O", 0.6917, 0.5638, 0.8943], ["O", 0.0135, 0.051, 0.9602], ["O", 0.6142, 0.2466, 0.6883], ["Y", 0.3289, 0.9756, 0.7958], ["O", 0.4907, 0.0195, 0.6431], ["O", 0.0244, 0.8026, 0.69], ["O", 0.7634, 0.3438, 0.9091], ["O", 0.5217, 0.4778, 0.6393], ["O", 0.7433, 0.3435, 0.8455], ["O", 0.3978, 0.4262, 0.7661], ["Ti", 0.4119, 0.096, 0.8812], ["O", 0.8653, 0.234, 0.6378], ["O", 0.4557, 0.2658, 0.8655], ["O", 0.0062, 0.5093, 0.8212], ["Ti", 0.2111, 0.3607, 0.7639], ["O", 0.4889, 0.1523, 0.9184], ["O", 0.556, 0.1051, 0.8631], ["Y", 0.6668, 0.654, 0.937], ["Ti", 0.6731, 0.2125, 0.9377], ["O", 0.8024, 0.3649, 0.7374], ["O", 0.5464, 0.1099, 0.8068], ["O", 0.2029, 0.207, 0.7331], ["O", 0.2984, 0.0136, 0.7533], ["O", 0.184, 0.7319, 0.854], ["Ti", 0.2022, 0.5997, 0.8137], ["O", 0.4457, 0.6213, 0.6873], ["Ti", 0.1361, 0.3807, 0.8794], ["O", 0.9375, 0.9872, 0.6421], ["O", 0.5189, 0.2974, 0.7407], ["Ti", 0.3306, 0.9657, 0.6646], ["O", 0.2071, 0.4783, 0.8486], ["O", 0.0296, 0.1198, 0.9074], ["O", 0.2047, 0.4974, 0.7843], ["O", 0.6696, 0.3194, 0.6384], ["O", 0.8819, 0.2883, 0.69], ["Ti", 0.0389, 0.374, 0.6596], ["O", 0.1022, 0.2609, 0.6801], ["O", 0.9738, 0.8968, 0.8657], ["O", 0.1937, 0.3341, 0.9596], ["O", 0.704, 0.557, 0.74], ["Y", 0.8206, 0.0123, 0.9308], ["O", 0.4831, 0.0203, 0.9619], ["Ti", 0.9123, 0.8178, 0.7141], ["O", 0.9268, 0.9934, 0.7061], ["Y", 0.4728, 0.4657, 0.8786], ["O", 0.1702, 0.8384, 0.9603], ["O", 0.6568, 0.7828, 0.6426], ["O", 0.9853, 0.8244, 0.7488], ["O", 0.7846, 0.8256, 0.905], ["Ti", 0.5882, 0.4828, 0.7705], ["O", 0.6928, 0.8387, 0.9604], ["O", 0.6184, 0.6459, 0.7885], ["Ti", 0.7832, 0.7248, 0.8742], ["Ti", 0.0123, 0.6771, 0.9454], ["Ti", 0.2028, 0.712, 0.8923], ["O", 0.0079, 0.5329, 0.9615], ["O", 0.1733, 0.8434, 0.6425], ["Ti", 0.3332, 0.5181, 0.9368], ["O", 0.4755, 0.5052, 0.9608], ["O", 0.8825, 0.6025, 0.7871], ["O", 0.2689, 0.3562, 0.9068], ["O", 0.4179, 0.4524, 0.8303], ["O", 0.0033, 0.5225, 0.6407], ["O", 0.1498, 0.2382, 0.7935], ["O", 0.8459, 0.6567, 0.6415], ["O", 0.6643, 0.3304, 0.9625], ["O", 0.3341, 0.6852, 0.64], ["O", 0.0588, 0.3356, 0.7363], ["Ti", 0.0384, 0.7165, 0.7698], ["O", 0.5791, 0.457, 0.6884], ["Ti", 0.5845, 0.6126, 0.67], ["O", 0.3379, 0.837, 0.688], ["O", 0.0552, 0.6074, 0.742], ["Ti", 0.5198, 0.6402, 0.8195], ["Ti", 0.3421, 0.1515, 0.7297], ["O", 0.358, 0.1802, 0.8131], ["Ti", 0.5284, 0.3136, 0.6593], ["O", 0.2335, 0.9937, 0.8603], ["Ti", 0.7289, 0.1904, 0.6675], ["Ti", 0.6824, 0.404, 0.7177], ["Ti", 0.0497, 0.1895, 0.7131], ["Ti", 0.1684, 0.1767, 0.9383], ["O", 0.1673, 0.2162, 0.8564], ["O", 0.4767, 0.6122, 0.9121], ["O", 0.6275, 0.688, 0.8528], ["Ti", 0.7627, 0.24, 0.8797], ["O", 0.7117, 0.0198, 0.6743], ["O", 0.1668, 0.3954, 0.635], ["O", 0.7105, 0.0967, 0.9061], ["O", 0.405, 0.7079, 0.8186], ["O", 0.8574, 0.676, 0.9608], ["O", 0.2313, 0.077, 0.9111], ["Ti", 0.5603, 0.2446, 0.8278], ["Ti", 0.7998, 0.9205, 0.6675], ["O", 0.7926, 0.1636, 0.9601], ["O", 0.2046, 0.7407, 0.7904], ["Ti", 0.1153, 0.0621, 0.8801], ["O", 0.2967, 0.1356, 0.9614], ["O", 0.0396, 0.691, 0.9066], ["Ti", 0.8462, 0.5073, 0.8223], ["O", 0.6389, 0.4054, 0.8028], ["O", 0.8706, 0.5261, 0.694], ["O", 0.0961, 0.8741, 0.8093], ["O", 0.3676, 0.1812, 0.6413], ["O", 0.3331, 0.0883, 0.6935], ["Ti", 0.0757, 0.8218, 0.8446], ["O", 0.9485, 0.2963, 0.8757], ["Ti", 0.2706, 0.2728, 0.8224], ["O", 0.7443, 0.7493, 0.6907], ["O", 0.3236, 0.8881, 0.9073], ["O", 0.8855, 0.6568, 0.847], ["Ti", 0.3125, 0.6682, 0.6768]]}, "structure_after_r2scan": {"lattice_angstrom": [[9.567, 5.524, 0.0], [-9.567, 5.524, 0.0], [0.0, 0.0, 46.661]], "sites_fractional": [["Ga", 0.0031, 0.4996, 0.601], ["Ga", 0.1719, 0.8349, 0.6021], ["Ga", 0.9961, 0.9973, 0.6037], ["Ga", 0.1709, 0.3354, 0.5985], ["Ga", 0.3343, 0.6645, 0.6012], ["Ga", 0.3383, 0.1658, 0.6022], ["Ga", 0.5046, 0.4959, 0.6004], ["Ga", 0.6662, 0.8249, 0.6033], ["Ga", 0.5034, 0.0008, 0.6031], ["Ga", 0.6712, 0.3314, 0.5989], ["Ga", 0.8368, 0.6633, 0.602], ["Ga", 0.8392, 0.1708, 0.5995], ["N", 0.1691, 0.6674, 0.5876], ["N", 0.3376, 1.0, 0.5878], ["N", 0.1672, 0.1626, 0.5893], ["N", 0.3414, 0.502, 0.5869], ["N", 0.5039, 0.8333, 0.5892], ["N", 0.5023, 0.3299, 0.5865], ["N", 0.6714, 0.6643, 0.5878], ["N", 0.8305, 0.9968, 0.5886], ["N", 0.6683, 0.1628, 0.587], ["N", 0.8372, 0.4995, 0.587], ["N", 0.0027, 0.8341, 0.5891], ["N", 0.0037, 0.3358, 0.5856], ["Ga", 0.1669, 0.6669, 0.5459], ["Ga", 0.3342, 0.0001, 0.5461], ["Ga", 0.1665, 0.1651, 0.5464], ["Ga", 0.335, 0.5011, 0.5454], ["Ga", 0.5012, 0.8341, 0.5467], ["Ga", 0.4998, 0.3327, 0.5453], ["Ga", 0.6676, 0.6667, 0.546], ["Ga", 0.8326, 0.999, 0.5463], ["Ga", 0.6662, 0.1653, 0.5455], ["Ga", 0.8342, 0.5005, 0.5455], ["Ga", 0.0005, 0.8336, 0.5466], ["Ga", 0.0001, 0.3342, 0.5447], ["N", 0.0, 0.5, 0.5319], ["N", 0.1667, 0.8333, 0.5319], ["N", 0.0, 0.0, 0.5319], ["N", 0.1667, 0.3333, 0.5319], ["N", 0.3333, 0.6667, 0.5319], ["N", 0.3333, 0.1667, 0.5319], ["N", 0.5, 0.5, 0.5319], ["N", 0.6667, 0.8333, 0.5319], ["N", 0.5, 0.0, 0.5319], ["N", 0.6667, 0.3333, 0.5319], ["N", 0.8333, 0.6667, 0.5319], ["N", 0.8333, 0.1667, 0.5319], ["Ga", 0.0, 0.5, 0.49], ["Ga", 0.1667, 0.8333, 0.49], ["Ga", 0.0, 0.0, 0.49], ["Ga", 0.1667, 0.3333, 0.49], ["Ga", 0.3333, 0.6667, 0.49], ["Ga", 0.3333, 0.1667, 0.49], ["Ga", 0.5, 0.5, 0.49], ["Ga", 0.6667, 0.8333, 0.49], ["Ga", 0.5, 0.0, 0.49], ["Ga", 0.6667, 0.3333, 0.49], ["Ga", 0.8333, 0.6667, 0.49], ["Ga", 0.8333, 0.1667, 0.49], ["N", 0.1667, 0.6667, 0.4763], ["N", 0.3333, 1.0, 0.4763], ["N", 0.1667, 0.1667, 0.4763], ["N", 0.3333, 0.5, 0.4763], ["N", 0.5, 0.8333, 0.4763], ["N", 0.5, 0.3333, 0.4763], ["N", 0.6667, 0.6667, 0.4763], ["N", 0.8333, 1.0, 0.4763], ["N", 0.6667, 0.1667, 0.4763], ["N", 0.8333, 0.5, 0.4763], ["N", 0.0, 0.8333, 0.4763], ["N", 1.0, 0.3333, 0.4763], ["Ga", 0.1667, 0.6667, 0.4343], ["Ga", 0.3333, 1.0, 0.4343], ["Ga", 0.1667, 0.1667, 0.4343], ["Ga", 0.3333, 0.5, 0.4343], ["Ga", 0.5, 0.8333, 0.4343], ["Ga", 0.5, 0.3333, 0.4343], ["Ga", 0.6667, 0.6667, 0.4343], ["Ga", 0.8333, 1.0, 0.4343], ["Ga", 0.6667, 0.1667, 0.4343], ["Ga", 0.8333, 0.5, 0.4343], ["Ga", 0.0, 0.8333, 0.4343], ["Ga", 1.0, 0.3333, 0.4343], ["N", 0.0, 0.5, 0.4206], ["N", 0.1667, 0.8333, 0.4206], ["N", 0.0, 0.0, 0.4206], ["N", 0.1667, 0.3333, 0.4206], ["N", 0.3333, 0.6667, 0.4206], ["N", 0.3333, 0.1667, 0.4206], ["N", 0.5, 0.5, 0.4206], ["N", 0.6667, 0.8333, 0.4206], ["N", 0.5, 0.0, 0.4206], ["N", 0.6667, 0.3333, 0.4206], ["N", 0.8333, 0.6667, 0.4206], ["N", 0.8333, 0.1667, 0.4206], ["Ga", 0.0, 0.5, 0.3787], ["Ga", 0.1667, 0.8333, 0.3787], ["Ga", 0.0, 0.0, 0.3787], ["Ga", 0.1667, 0.3333, 0.3787], ["Ga", 0.3333, 0.6667, 0.3787], ["Ga", 0.3333, 0.1667, 0.3787], ["Ga", 0.5, 0.5, 0.3787], ["Ga", 0.6667, 0.8333, 0.3787], ["Ga", 0.5, 0.0, 0.3787], ["Ga", 0.6667, 0.3333, 0.3787], ["Ga", 0.8333, 0.6667, 0.3787], ["Ga", 0.8333, 0.1667, 0.3787], ["N", 0.1667, 0.6667, 0.3649], ["N", 0.3333, 1.0, 0.3649], ["N", 0.1667, 0.1667, 0.3649], ["N", 0.3333, 0.5, 0.3649], ["N", 0.5, 0.8333, 0.3649], ["N", 0.5, 0.3333, 0.3649], ["N", 0.6667, 0.6667, 0.3649], ["N", 0.8333, 1.0, 0.3649], ["N", 0.6667, 0.1667, 0.3649], ["N", 0.8333, 0.5, 0.3649], ["N", 0.0, 0.8333, 0.3649], ["N", 1.0, 0.3333, 0.3649], ["H", 0.3333, 1.0, 0.3431], ["H", 0.1667, 0.1667, 0.3431], ["H", 0.3333, 0.5, 0.3431], ["H", 0.5, 0.8333, 0.3431], ["H", 0.6667, 0.6667, 0.3431], ["H", 0.6667, 0.1667, 0.3431], ["H", 0.8333, 0.5, 0.3431], ["H", 0.0, 0.8333, 0.3431], ["H", 1.0, 0.3333, 0.3431], ["Ga", 0.9987, 0.5019, 0.0004], ["Ga", 0.1665, 0.8361, 0.0012], ["Ga", 0.9982, 0.006, 0.9995], ["Ga", 0.1659, 0.3342, 0.9997], ["Ga", 0.3296, 0.6658, 0.9995], ["Ga", 0.3286, 0.1663, 0.0005], ["Ga", 0.4917, 0.4983, 0.0001], ["Ga", 0.666, 0.8342, 0.9986], ["Ga", 0.4977, 0.0023, 0.0004], ["Ga", 0.6635, 0.3342, 0.001], ["Ga", 0.8323, 0.6674, 0.001], ["Ga", 0.825, 0.1671, 0.9986], ["N", 0.1655, 0.6691, 0.0141], ["N", 0.3312, 0.0013, 0.0144], ["N", 0.1644, 0.1685, 0.0143], ["N", 0.3286, 0.5003, 0.0146], ["N", 0.4985, 0.8342, 0.0124], ["N", 0.4952, 0.3333, 0.0135], ["N", 0.6636, 0.6653, 0.0131], ["N", 0.8306, 0.0029, 0.0131], ["N", 0.6626, 0.1671, 0.0146], ["N", 0.8316, 0.5009, 0.0142], ["N", 0.9986, 0.8379, 0.0132], ["N", 0.9966, 0.3327, 0.0121], ["Ga", 0.167, 0.667, 0.0557], ["Ga", 0.3334, 0.0004, 0.0559], ["Ga", 0.1663, 0.167, 0.0557], ["Ga", 0.3326, 0.4999, 0.0558], ["Ga", 0.5, 0.8333, 0.0549], ["Ga", 0.4992, 0.3334, 0.0555], ["Ga", 0.6661, 0.6665, 0.0552], ["Ga", 0.8329, 0.0006, 0.055], ["Ga", 0.6665, 0.1665, 0.0558], ["Ga", 0.8332, 0.5, 0.0558], ["Ga", 1.0, 0.8345, 0.0555], ["Ga", 0.9995, 0.3328, 0.0549], ["N", 0.0, 0.5, 0.0694], ["N", 0.1667, 0.8333, 0.0694], ["N", 0.0, 0.0, 0.0694], ["N", 0.1667, 0.3333, 0.0694], ["N", 0.3333, 0.6667, 0.0694], ["N", 0.3333, 0.1667, 0.0694], ["N", 0.5, 0.5, 0.0694], ["N", 0.6667, 0.8333, 0.0694], ["N", 0.5, 0.0, 0.0694], ["N", 0.6667, 0.3333, 0.0694], ["N", 0.8333, 0.6667, 0.0694], ["N", 0.8333, 0.1667, 0.0694], ["Ga", 0.0, 0.5, 0.1113], ["Ga", 0.1667, 0.8333, 0.1113], ["Ga", 0.0, 0.0, 0.1113], ["Ga", 0.1667, 0.3333, 0.1113], ["Ga", 0.3333, 0.6667, 0.1113], ["Ga", 0.3333, 0.1667, 0.1113], ["Ga", 0.5, 0.5, 0.1113], ["Ga", 0.6667, 0.8333, 0.1113], ["Ga", 0.5, 0.0, 0.1113], ["Ga", 0.6667, 0.3333, 0.1113], ["Ga", 0.8333, 0.6667, 0.1113], ["Ga", 0.8333, 0.1667, 0.1113], ["N", 0.1667, 0.6667, 0.125], ["N", 0.3333, 1.0, 0.125], ["N", 0.1667, 0.1667, 0.125], ["N", 0.3333, 0.5, 0.125], ["N", 0.5, 0.8333, 0.125], ["N", 0.5, 0.3333, 0.125], ["N", 0.6667, 0.6667, 0.125], ["N", 0.8333, 1.0, 0.125], ["N", 0.6667, 0.1667, 0.125], ["N", 0.8333, 0.5, 0.125], ["N", 0.0, 0.8333, 0.125], ["N", 1.0, 0.3333, 0.125], ["Ga", 0.1667, 0.6667, 0.167], ["Ga", 0.3333, 1.0, 0.167], ["Ga", 0.1667, 0.1667, 0.167], ["Ga", 0.3333, 0.5, 0.167], ["Ga", 0.5, 0.8333, 0.167], ["Ga", 0.5, 0.3333, 0.167], ["Ga", 0.6667, 0.6667, 0.167], ["Ga", 0.8333, 1.0, 0.167], ["Ga", 0.6667, 0.1667, 0.167], ["Ga", 0.8333, 0.5, 0.167], ["Ga", 0.0, 0.8333, 0.167], ["Ga", 1.0, 0.3333, 0.167], ["N", 0.0, 0.5, 0.1807], ["N", 0.1667, 0.8333, 0.1807], ["N", 0.0, 0.0, 0.1807], ["N", 0.1667, 0.3333, 0.1807], ["N", 0.3333, 0.6667, 0.1807], ["N", 0.3333, 0.1667, 0.1807], ["N", 0.5, 0.5, 0.1807], ["N", 0.6667, 0.8333, 0.1807], ["N", 0.5, 0.0, 0.1807], ["N", 0.6667, 0.3333, 0.1807], ["N", 0.8333, 0.6667, 0.1807], ["N", 0.8333, 0.1667, 0.1807], ["Ga", 0.0, 0.5, 0.2226], ["Ga", 0.1667, 0.8333, 0.2226], ["Ga", 0.0, 0.0, 0.2226], ["Ga", 0.1667, 0.3333, 0.2226], ["Ga", 0.3333, 0.6667, 0.2226], ["Ga", 0.3333, 0.1667, 0.2226], ["Ga", 0.5, 0.5, 0.2226], ["Ga", 0.6667, 0.8333, 0.2226], ["Ga", 0.5, 0.0, 0.2226], ["Ga", 0.6667, 0.3333, 0.2226], ["Ga", 0.8333, 0.6667, 0.2226], ["Ga", 0.8333, 0.1667, 0.2226], ["N", 0.1667, 0.6667, 0.2364], ["N", 0.3333, 1.0, 0.2364], ["N", 0.1667, 0.1667, 0.2364], ["N", 0.3333, 0.5, 0.2364], ["N", 0.5, 0.8333, 0.2364], ["N", 0.5, 0.3333, 0.2364], ["N", 0.6667, 0.6667, 0.2364], ["N", 0.8333, 1.0, 0.2364], ["N", 0.6667, 0.1667, 0.2364], ["N", 0.8333, 0.5, 0.2364], ["N", 0.0, 0.8333, 0.2364], ["N", 1.0, 0.3333, 0.2364], ["H", 0.3333, 1.0, 0.2582], ["H", 0.1667, 0.1667, 0.2582], ["H", 0.3333, 0.5, 0.2582], ["H", 0.5, 0.8333, 0.2582], ["H", 0.6667, 0.6667, 0.2582], ["H", 0.6667, 0.1667, 0.2582], ["H", 0.8333, 0.5, 0.2582], ["H", 0.0, 0.8333, 0.2582], ["H", 1.0, 0.3333, 0.2582], ["Ti", 0.3335, 0.0054, 0.9394], ["Ti", 0.9772, 0.4244, 0.7224], ["O", 0.3147, 0.6381, 0.9609], ["Ti", 0.9616, 0.6232, 0.6651], ["O", 0.1316, 0.5132, 0.6884], ["O", 0.1869, 0.5456, 0.9058], ["O", 0.6792, 0.5566, 0.8928], ["O", 0.0072, 0.0458, 0.9601], ["O", 0.6148, 0.2324, 0.6878], ["Y", 0.3499, 0.9348, 0.7954], ["O", 0.5071, 0.0185, 0.6433], ["O", 0.031, 0.7834, 0.6894], ["O", 0.7543, 0.3372, 0.9087], ["O", 0.5253, 0.4727, 0.6393], ["O", 0.75, 0.3272, 0.8441], ["O", 0.4037, 0.4173, 0.7645], ["Ti", 0.4003, 0.0971, 0.8801], ["O", 0.8655, 0.2213, 0.638], ["O", 0.4204, 0.2603, 0.8679], ["O", 0.0108, 0.4972, 0.8241], ["Ti", 0.2197, 0.3257, 0.7673], ["O", 0.4799, 0.1476, 0.9172], ["O", 0.5441, 0.1055, 0.8607], ["Y", 0.6624, 0.6491, 0.9357], ["Ti", 0.6625, 0.2032, 0.9375], ["O", 0.8044, 0.342, 0.7374], ["O", 0.5769, 0.0758, 0.8018], ["O", 0.2091, 0.1832, 0.7355], ["O", 0.3143, 0.9887, 0.7545], ["O", 0.1823, 0.735, 0.8547], ["Ti", 0.2022, 0.5716, 0.8144], ["O", 0.4518, 0.6129, 0.6877], ["Ti", 0.1355, 0.3815, 0.8819], ["O", 0.9443, 0.9825, 0.6421], ["O", 0.5223, 0.28, 0.7406], ["Ti", 0.3423, 0.9572, 0.6647], ["O", 0.2319, 0.4872, 0.8529], ["O", 0.0204, 0.1185, 0.9078], ["O", 0.1908, 0.4493, 0.7888], ["O", 0.677, 0.3198, 0.6383], ["O", 0.8853, 0.2762, 0.6898], ["Ti", 0.0409, 0.3594, 0.6605], ["O", 0.1123, 0.2534, 0.6821], ["O", 0.9623, 0.8907, 0.8625], ["O", 0.1893, 0.3312, 0.96], ["O", 0.7107, 0.5377, 0.7401], ["Y", 0.8118, 0.0052, 0.9303], ["O", 0.4792, 0.02, 0.961], ["Ti", 0.9223, 0.8054, 0.7135], ["O", 0.9375, 0.9805, 0.7053], ["Y", 0.4584, 0.47, 0.8777], ["O", 0.166, 0.8369, 0.9603], ["O", 0.6632, 0.7766, 0.6429], ["O", 0.9925, 0.8091, 0.7482], ["O", 0.78, 0.82, 0.9033], ["Ti", 0.5938, 0.4609, 0.7698], ["O", 0.6886, 0.8324, 0.9599], ["O", 0.626, 0.6241, 0.7885], ["Ti", 0.7755, 0.7158, 0.8724], ["Ti", 0.0077, 0.6761, 0.9455], ["Ti", 0.1941, 0.7086, 0.8929], ["O", 0.0051, 0.5322, 0.9614], ["O", 0.1929, 0.8503, 0.6416], ["Ti", 0.3298, 0.5158, 0.9383], ["O", 0.474, 0.5031, 0.9608], ["O", 0.8894, 0.5879, 0.7872], ["O", 0.261, 0.3537, 0.9077], ["O", 0.4153, 0.4251, 0.8282], ["O", 0.0079, 0.5111, 0.6411], ["O", 0.1916, 0.2068, 0.7969], ["O", 0.8491, 0.646, 0.6415], ["O", 0.6591, 0.3247, 0.9621], ["O", 0.333, 0.6691, 0.6402], ["O", 0.0606, 0.3097, 0.7384], ["Ti", 0.0448, 0.7, 0.7695], ["O", 0.5859, 0.4481, 0.6885], ["Ti", 0.5904, 0.6041, 0.6704], ["O", 0.346, 0.8248, 0.6877], ["O", 0.0547, 0.5861, 0.7415], ["Ti", 0.5145, 0.6141, 0.817], ["Ti", 0.3481, 0.127, 0.7312], ["O", 0.3886, 0.142, 0.8154], ["Ti", 0.5344, 0.3085, 0.6591], ["O", 0.2208, 0.997, 0.8592], ["Ti", 0.7289, 0.1743, 0.6673], ["Ti", 0.6887, 0.3869, 0.7172], ["Ti", 0.0613, 0.1729, 0.7143], ["Ti", 0.1602, 0.1715, 0.9384], ["O", 0.156, 0.2065, 0.8568], ["O", 0.4695, 0.6115, 0.9125], ["O", 0.6178, 0.6752, 0.8509], ["Ti", 0.7609, 0.236, 0.8801], ["O", 0.7194, 0.0094, 0.6757], ["O", 0.1653, 0.3749, 0.6357], ["O", 0.6996, 0.0882, 0.9055], ["O", 0.4069, 0.6915, 0.8146], ["O", 0.8516, 0.6734, 0.9606], ["O", 0.2156, 0.0663, 0.9114], ["Ti", 0.5821, 0.2082, 0.8218], ["Ti", 0.8075, 0.9112, 0.6677], ["O", 0.7843, 0.1559, 0.9596], ["O", 0.2038, 0.7068, 0.7891], ["Ti", 0.0972, 0.053, 0.8799], ["O", 0.293, 0.1347, 0.9612], ["O", 0.0303, 0.6883, 0.9066], ["Ti", 0.8511, 0.496, 0.8225], ["O", 0.6488, 0.3805, 0.8], ["O", 0.8645, 0.5043, 0.694], ["O", 0.1118, 0.8581, 0.8074], ["O", 0.3744, 0.1755, 0.6413], ["O", 0.334, 0.0694, 0.6947], ["Ti", 0.073, 0.8172, 0.8432], ["O", 0.9474, 0.2955, 0.877], ["Ti", 0.294, 0.2317, 0.8288], ["O", 0.7536, 0.7386, 0.6904], ["O", 0.3131, 0.8849, 0.907], ["O", 0.8833, 0.648, 0.8461], ["Ti", 0.315, 0.6543, 0.6771]]}, "definitions": "The barrier for holes is the channel's valence edge less the insulator's, and that for electrons is the insulator's conduction edge less the channel's. By our own rule, the glass's valence edge passes over one filled level for every 20 anions, which in oxides usually puts it 0.2 to 0.7 eV under the highest, and with nitrogen can put it further. Its conduction edge passes over up to as many empty levels that are spread over fewer than ten atoms.", "run_times": ["r²SCAN and HSE06 on the channel's crystal (4 atoms): 11 s on 16 vCPUs (Intel Xeon).", "melt, quench and vibrations of the glass with PET-MAD, 6 runs (106 atoms): 1,101 to 1,842 s each on 4 vCPUs (AMD EPYC, Intel Xeon).", "r²SCAN relaxation of the glass in the DFT code, 6 runs (106 atoms): 194 to 820 s each on 16 vCPUs (Intel Xeon).", "levels of the glass in the DFT code, once with HSE06 and twice with dielectric-dependent PBE0, 6 runs (106 atoms): 251 to 844 s each on 16 vCPUs (AMD EPYC, Intel Xeon).", "melt and quench of the insulator on the channel with PET-MAD, 10 runs (286 atoms): 1,001 to 1,907 s each on 16 vCPUs (AMD EPYC).", "r²SCAN relaxation of the stack in the DFT code, 10 runs (376 atoms): 337 to 769 s each on 16 vCPUs (AMD EPYC, Intel Xeon)."]}